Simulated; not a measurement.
{"formula": "Ru5Pt7", "space_group": "Cm", "property": "orbital make-up of the electronic states", "method": {"name": "r²SCAN, with Löwdin's projections of the states", "program": "our DFT code", "known_error": "In our tests on 61 crystals, our DFT code and VASP agreed within 0.05 eV on a centre and 1 point on a share nine times in ten, but another choice of orbitals often changes a share by 10 to 60% of itself, and typically moves a centre by 0.1 eV, or by 0.3 for an early metal's d and 0.7 for a metal's p."}, "notes": ["Our DFT code projects the states on free atoms' orbitals, made orthogonal by Löwdin's method, and our own script averages over energy, so counts and shares are approximate.", "A shell's centre is the mean energy of the middle 80% of its filled states, over all its element's atoms, and its marks are the means around their 10% and 90% points. Its count includes its share of the bonds, so a formally empty shell has one too.", "Energies are from the Fermi level, and states are counted down to −12 eV. A shell may have gaps between its marks, so its centre is a mean and needn't be a level. Weight in a distant band can pull a mark far out, and the centre too.", "Densities of states are of both spins, and are converged to about 5%, except beside narrow peaks and in dips. Those at the Fermi level are averaged over about 0.1 eV, so beside a steep edge they take in its tail.", "The rest of the states lies in shells that aren't named, such as most elements' outer s, or in no orbital, as between the atoms. Most metals' empty p shells aren't projected on, so their neighbours' counts and shares take in part of that weight.", "These states are calculated without spin–orbit coupling, which would split Pt 5d."], "structure": {"cell": {"a": 11.666, "b": 3.846, "c": 8.688, "beta": 116.53}, "sites": [["Ru", "2a", 0, 0, 0], ["Ru", "2a", 0.073, 0, 0.7544], ["Ru", "2a", 0.1794, 0, 0.5208], ["Ru", "2a", 0.4217, 0, 0.7542], ["Ru", "2a", 0.8334, 0, 0.5224], ["Pt", "2a", 0.2496, 0, 0.2616], ["Pt", "2a", 0.3378, 0, 0.0055], ["Pt", "2a", 0.5029, 0, 0.5163], ["Pt", "2a", 0.5886, 0, 0.267], ["Pt", "2a", 0.6619, 0, 0.0016], ["Pt", "2a", 0.7535, 0, 0.7595], ["Pt", "2a", 0.92, 0, 0.2636]], "relaxed_in": "r²SCAN", "starting_structure": "a calculated one from the Alexandria database"}, "values": {"filled_shells": {"Ru 4d": {"electrons_per_atom": 7.1, "centre_eV": -3.17, "lower_mark_eV": -6.2, "upper_mark_eV": -0.6}, "Pt 5d": {"electrons_per_atom": 8.9, "centre_eV": -3.93, "lower_mark_eV": -6.4, "upper_mark_eV": -1.1}}, "states_at_the_fermi_level_per_eV_per_atom": 0.88, "mean_states_per_eV_per_atom_in_ranges_from_the_fermi_level": {"−1.5 to 0 eV": 1.01, "−0.3 to 0 eV": 0.86, "0 to 0.3 eV": 0.98, "0 to 1.5 eV": 1.01}, "shares_at_the_fermi_level_percent": {"Ru 4d": 52, "Pt 5d": 42, "the rest": 6}, "states_at_the_fermi_level_per_eV_per_atom_of_its_element": {"Ru 4d": 1.1, "Pt 5d": 0.64}}, "ground_state": {"method": "r²SCAN", "program": "our DFT code", "energy_above_hull_meV_per_atom": 13, "magnetic_order": "none"}, "notes_on_the_results": {"notes": ["Within 1.5 eV of the Fermi level the density of states, per eV and atom and averaged over about 0.1 eV, is highest (1.53) at +0.65 eV. Within 1.5 eV of the Fermi level it is lowest (0.34) at the upper end of that range."]}, "run_times": {"this_property": ["Our DFT code, r²SCAN single point with density of states (12 atoms, 10×10×10 k-mesh, 19×19×19 k-mesh for the density of states): 7.9 min on 16 vCPUs (AMD EPYC)."]}}